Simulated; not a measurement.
{"formula": "Dy4Si2O7S3", "space_group": "I4_1/amd", "property": "relaxed structure and formation energy", "method": {"name": "r²SCAN", "program": "our DFT code", "known_error": "On compounds of trivalent lanthanides with 4f in the core in our tests, it missed measured volumes by 1.5% and five formation enthalpies by 0.1 eV per atom on average. Its competing phases and elements may have used any of our builds. Put on one zero, their energies agreed within 0.13 meV per atom in nine of ten, but about one magnetic run in fifty ended in another state."}, "notes": ["A learned potential took the relaxation's first steps, and DFT finished it. No distortion of lower symmetry was looked for, except any that an order of spins or orbitals brings, so the crystal may be unstable against one.", "The hull is built from a list of measured and predicted phases of these elements, in the same method. Most of those were relaxed by a learned potential and then loosely by DFT, which in a few left the potential's cell as it was.", "A label such as Dy1 counts that element's sites, in the structure's order.", "Our list of phases has no other structure of this formula, so none was compared.", "Dy is calculated as trivalent, with its 4f electrons held in the core, so their moment and levels are left out. Its PAW file is pslibrary's, regenerated with an added f projector that was set by agreement with VASP.", "Holding 4f in the core leaves false steps in formation energy from one lanthanide to the next. In our tests against measurement, and relative to La₂O₃, the sesquioxides in plain r²SCAN are bound too weakly by 0.4 eV for each Pr, 0.25 for Nd and 0.1 for Sm, and too strongly by up to 0.1 for Tb to Er and 0.2 for Tm. Gd's and Lu's, with 4f in the valence, are 0.15 and 0.2 too weak on that scale. The steps are smaller in alloys. The energy above the hull mostly cancels these steps. A frozen 4f shell overstates the lanthanides' contraction. In our r²SCAN tests against measured cells, insulators' volumes were typically 2% too large with Pr or Nd and 1 to 2% too small with Dy to Tm, against 0.5% too large with Y, La or Lu.", "The gap in r²SCAN is usually too narrow, but the 4f levels that are left out, above all Pr's and Tb's, can really lie inside a wide gap, and make the real one narrower still."], "values": {"formation_energy_eV_per_atom": -3.193, "energy_above_hull_meV_per_atom": 0, "band_gap_eV": 3.06, "gap_is_direct": true, "least_direct_gap_eV": 3.06, "density_g_per_cm3": 6.58, "volume_Å3_per_atom": 14.42, "magnetic_order_without_4f_moments": "none", "dimensions_of_bonding": 3, "is_polar": false, "nearest_neighbours_Å": {"Si–O": 1.62, "Dy–O": 2.28, "Dy–S": 2.76}, "neighbours": {"Dy1": "6 O (2 at 2.37, 2 at 2.39 and 2 at 2.52 Å) and 3 S (1 at 2.84 and 2 at 2.86 Å)", "Dy2": "3 O (1 at 2.28 and 2 at 2.42 Å) and 5 S (2 at 2.76, 1 at 2.79 and 2 at 3.33 Å) [1 more O at 3.17 Å]", "Si": "4 O (3 at 1.62 and 1 at 1.64 Å) [SiO₄ tetrahedron, angles 102 to 124°]", "O1": "2 Si at 1.62 Å (128° apart)", "O2 and O3": "1 Si at 1.62 to 1.64 Å and 3 Dy at 2.28 to 2.52 Å", "S1": "4 Dy at 2.84 Å", "S2": "4 Dy at 2.79 Å", "S3": "6 Dy (2 at 2.76, 2 at 2.86 and 2 at 3.33 Å)"}, "shortest_distances_of_other_pairs_Å": {"Si–Si": 2.92, "Dy–Si": 3.12, "Dy–Dy": 3.71}, "lowest_mixture_of_other_formulas": [{"formula": "Dy2O2S", "space_group": "P-3m1", "share_of_atoms": 0.469, "formation_energy_eV_per_atom": -3.559, "structure_is_from": "the Materials Project"}, {"formula": "SiO2", "space_group": "P3_221", "share_of_atoms": 0.375, "formation_energy_eV_per_atom": -3.021, "structure_is_from": "the Materials Project"}, {"formula": "Dy2S3", "space_group": "Ia-3", "share_of_atoms": 0.156, "formation_energy_eV_per_atom": -2.412, "structure_is_by_analogy": true}], "energy_above_that_mixture_meV_per_atom": -15}, "measured": ["Measured at an unlisted temperature: a = 11.698 Å and c = 13.616 Å (Zeitschrift für Naturforschung B 57, 1427, 2002; COD 7222522). The relaxed volume is 0.9% smaller. In the measured cell, the relaxed fractional coordinates put every atom within 0.04 Å of its measured place.", "Measured: density 6.519 g/cm³ (tetragonal, calculated from X-ray cell).", "Measured: volume 14.56 Å³/atom (diffraction)."], "structure": {"origin_choice": 2, "cell": {"a": 11.644, "c": 13.615}, "sites": [["Dy", "16g", 0.1722, 0.4222, 0.875], ["Dy", "16h", 0, 0.0134, 0.3408], ["Si", "16h", 0, 0.1247, 0.0961], ["O", "8e", 0, 0.25, 0.1484], ["O", "16h", 0, 0.0173, 0.1738], ["O", "32i", 0.1228, 0.1087, 0.0416], ["S", "4a", 0, 0.75, 0.125], ["S", "4b", 0, 0.25, 0.375], ["S", "16f", 0.3535, 0, 0]], "relaxed_in": "r²SCAN", "before_relaxation": {"source": "a measured one from the Crystallography Open Database", "space_group": "I4_1/amd", "origin_choice": 2, "cell": {"a": 11.698, "c": 13.616}, "sites": [["Dy", "16g", 0.1739, 0.4239, 0.875], ["Dy", "16h", 0, 0.0152, 0.3409], ["Si", "16h", 0, 0.1255, 0.0953], ["O", "8e", 0, 0.25, 0.1474], ["O", "16h", 0, 0.0176, 0.1722], ["O", "32i", 0.1224, 0.1102, 0.0394], ["S", "4a", 0, 0.75, 0.125], ["S", "4b", 0, 0.25, 0.375], ["S", "16f", 0.3532, 0, 0]]}}, "notes_on_the_results": {"notes": ["Through its 6 O and 3 S, Dy1 shares faces with 6 Dy, edges with 2 Dy and 2 Si, and corners with 3 Dy and 2 Si. Through its 3 O and 5 S, Dy2 shares faces with 6 Dy, an edge with 1 Dy, and corners with 9 Dy and 3 Si. Through its 4 O, Si shares edges with 2 Dy, and corners with 5 Dy and 1 Si (Si–O–Si 128°).", "The formation energy is relative to hcp Dy (taken without spin, though weak 5d moments would lower that metal by about 20 meV per atom in r²SCAN with 4f frozen), diamond Si, O₂ molecules and orthorhombic S₈.", "The relaxed crystal is itself among the listed phases, one from the Materials Project, and the Materials Project or the COD lists a sample in its space group.", "No moments survive from a start with parallel spins.", "The band gap is direct, at Γ."]}, "run_times": {"relaxation_and_ground_state": ["The learned potential PET-OMat, first guess at the structure, which DFT may not use (64 atoms): 9 s on 4 vCPUs (Intel Xeon).", "Our DFT code, r²SCAN single point, 2 runs (64 atoms): 20 s (16 k-points, spin-polarised) and 24 s (75 k-points) on 16 vCPUs (AMD EPYC).", "Our DFT code, r²SCAN relaxation (64 atoms, 16 k-points, 6 steps): 25 s on 16 vCPUs (AMD EPYC).", "Our DFT code, r²SCAN single point with band energies, 2 runs (64 atoms, 16 k-points): 13 s (bands at 3 k-points) and 34 s (bands at 32 k-points) on 16 vCPUs (AMD EPYC).", "Together these used 32 vCPU-minutes."]}}